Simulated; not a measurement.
{"formula": "ZnAuF6", "space_group": "R-3", "property": "a calculation that gave no result", "of": {"calculation": "magnetocrystalline anisotropy", "settings": {"functional": "r2SCAN", "self-consistent": false}}, "method": {"name": "magnetocrystalline anisotropy, for the crystal as relaxed in r²SCAN", "program": "dft"}, "notes": ["The remaining notes are on the crystal's structure and ground state.", "r²SCAN can choose the wrong magnetic order, or give one to a crystal that really has none."], "caution": "The crystal's structure or ground state is in some doubt; see the notes after the results.", "structure": {"cell": {"a": 5.042, "c": 14.088}, "sites": [["Zn", "3a", 0, 0, 0], ["Au", "3b", 0, 0, 0.5], ["F", "18f", -0.0009, 0.3504, 0.7495]], "relaxed_in": "r²SCAN", "starting_structure": "a calculated one from the Alexandria database"}, "ground_state": {"method": "r²SCAN", "program": "dft", "energy_above_hull_meV_per_atom": 48, "magnetic_order": "antiferromagnetic"}, "notes_on_the_results": {"notes": ["The anisotropy is not settled, since second variation couldn't be solved, and self-consistent runs alone aren't made for an order of so low a symmetry. The finest k-mesh has 80 points, with a smearing of 0.05 eV.", "The remaining notes are on the crystal's structure and ground state.", "In its magnetic order, a distortion strains the crystal by up to 2.6% and shifts atoms by up to 0.10 Å, which is averaged out in the structure that is given.", "Without a U, the gap in r²SCAN of a compound with moments on an open d shell can be several times too narrow."]}, "run_times": {"this_calculation": ["r²SCAN single point with force-theorem magnetic anisotropy, stopped by an error (16 atoms, 80 k-points, spin-polarised): 31 s on 16 vCPUs (Intel Xeon).", "r²SCAN single point (16 atoms, 80 k-points, spin-polarised): 18 s on 16 vCPUs (AMD EPYC).", "pymatgen, Ewald sums of magnetic dipoles: 1 s on 4 vCPUs (AMD EPYC).", "Together these used 13 vCPU-minutes."]}}